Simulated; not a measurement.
{"formula": "HfRhP", "space_group": "P2_1/m", "property": "electric field gradients and quadrupole couplings", "method": {"name": "r²SCAN", "program": "dft", "known_error": "In our tests on 74 crystals, 83 quadrupole couplings of various elements lay typically 10% from the measured ones, and within 25% four times in five, though small ones can be far off."}, "notes": ["The gradients are for atoms at rest. Vzz is the tensor's principal value of largest size. A coupling is the size of eQVzz/h, for the isotope's tabulated quadrupole moment Q (Stone, IAEA, INDC(NDS)-0833, 2021). A site's number counts its element's sites in the structure's order.", "Spin–orbit coupling is left out, which can move the gradients at and beside Hf. In our tests it moved some heavy elements' by next to nothing, and Bi's in Bi₂Se₃ by over half."], "caution": "The crystal's structure or ground state is in some doubt; see the notes after the results.", "structure": {"cell": {"a": 6.437, "b": 3.787, "c": 11.063, "beta": 90.28}, "sites": [["Hf", "2e", 0.0309, 0.25, 0.2103], ["Hf", "2e", 0.5318, 0.25, 0.1196], ["Hf", "2e", 0.6557, 0.25, 0.4208], ["Rh", "2e", 0.0103, 0.25, 0.5929], ["Rh", "2e", 0.1476, 0.25, 0.9575], ["Rh", "2e", 0.6271, 0.25, 0.7066], ["P", "2e", 0.2423, 0.25, 0.4185], ["P", "2e", 0.2642, 0.25, 0.7503], ["P", "2e", 0.7556, 0.25, 0.9159]], "relaxed_in": "r²SCAN", "starting_structure": "a calculated one from the Alexandria database"}, "values": {"sites": {"Hf1": {"Vzz_1e21_V_per_m2": -10.9, "asymmetry": 0.12, "Vzz_axis": "at 22° to its shortest bond (to P)", "isotope": "177Hf", "quadrupole_coupling_size_MHz": 892, "highest_NQR_line_MHz": 191}, "Hf2": {"Vzz_1e21_V_per_m2": -4.86, "asymmetry": 0.24, "Vzz_axis": "towards a neighbouring P", "isotope": "177Hf", "quadrupole_coupling_size_MHz": 396, "highest_NQR_line_MHz": 84.3}, "Hf3": {"Vzz_1e21_V_per_m2": -9.14, "asymmetry": 0.47, "Vzz_axis": "along a (towards a neighbouring P)", "isotope": "177Hf", "quadrupole_coupling_size_MHz": 745, "highest_NQR_line_MHz": 156}, "Rh1": {"Vzz_1e21_V_per_m2": 2.89, "asymmetry": 0.27}, "Rh2": {"Vzz_1e21_V_per_m2": -2.59, "asymmetry": 0.09}, "Rh3": {"Vzz_1e21_V_per_m2": 2.74, "asymmetry": 0.02}, "P1": {"Vzz_1e21_V_per_m2": 3.19, "asymmetry": 0.75}, "P2": {"Vzz_1e21_V_per_m2": -1.68, "asymmetry": 0.24}, "P3": {"Vzz_1e21_V_per_m2": 3.01, "asymmetry": 0.04}}}, "ground_state": {"method": "r²SCAN", "program": "dft", "energy_above_hull_meV_per_atom": 16, "magnetic_order": "none"}, "notes_on_the_results": {"notes": ["At Rh1, Rh2, Rh3, P1, P2 and P3, a coarser mesh of k-points may change the gradient by up to a quarter, or by 0.04 × 10²¹ V/m² where it is small.", "The remaining notes are on the crystal's structure and ground state.", "The crystal lies 16 meV per atom above another structure of this formula, one built by analogy with a form of ZrRhP, in space group Pnma."]}, "run_times": {"this_property": ["r²SCAN single point with electric field gradients, 2 runs (18 atoms): 35 s (336 k-points) and 70 s (672 k-points) on 16 vCPUs (Intel Xeon)."]}}